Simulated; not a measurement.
{"formula": "BaMg9Zn2", "space_group": "I4_1/amd", "property": "Bader charges", "method": {"name": "r²SCAN, with Bader's analysis of the density", "program": "our DFT code", "known_error": "In our tests on over 100 crystals, our DFT code's and VASP's mean charges of an element differed by 0.01 e in the median, and by about 0.3 e at most, in perchlorates, where our DFT code's match a calculation with all the electrons."}, "notes": ["Sites are numbered by element in the order of the structure's list, and are given only where an element's atoms differ by 0.05 e or more.", "A Bader charge is not an oxidation state: in a salt it's usually smaller, and in an alloy it also counts how the atoms share the space.", "Our own script averages the atoms' charges, and gives any maximum of the density on a bond between two like atoms of a non-metal or metalloid to those atoms.", "Electrons between the atoms, as in an electride, count as an atom's unless the density has a maximum there."], "structure": {"origin_choice": 2, "cell": {"a": 12.08, "c": 7.763}, "sites": [["Ba", "4a", 0, 0.75, 0.125], ["Mg", "4b", 0, 0.25, 0.375], ["Mg", "32i", 0.1241, 0.0497, 0.1918], ["Zn", "8d", 0, 0, 0.5]], "relaxed_in": "r²SCAN", "starting_structure": "a calculated one from the Alexandria database"}, "values": {"mean_charges_e": {"Ba": 1.08, "Mg": 0.75, "Zn": -3.9}, "charges_of_unlike_sites_e": {"Mg1": 1.11, "Mg2": 0.7}, "mean_basin_volumes_Å3": {"Ba": 31.6, "Mg": 15.7, "Zn": 55.3}}, "ground_state": {"method": "r²SCAN", "program": "our DFT code", "energy_above_hull_meV_per_atom": 0, "magnetic_order": "none"}, "run_times": {"this_property": ["Our DFT code, r²SCAN single point with Bader charges (24 atoms, 160 k-points): 30 s on 16 vCPUs (Intel Xeon)."]}}